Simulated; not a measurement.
{"formula": "Rb4CuGe2O7", "space_group": "P-1", "property": "relaxed structure and formation energy", "method": {"name": "r²SCAN+U (U = 3 eV on Cu)", "program": "dft", "known_error": "On oxides, oxysalts and halides of mono- and divalent Cu in our tests, each left out of the fit of its elements' energies, it missed measured formation enthalpies by 0.02 eV per atom on average. Its competing phases and elements may have used any of our builds. Put on one zero, their energies agreed within 0.13 meV per atom in nine of ten, but about one magnetic run in fifty ended in another state."}, "notes": ["A learned potential took the relaxation's first steps, and DFT finished it. No distortion of lower symmetry was looked for, except any that an order of spins or orbitals brings, so the crystal may be unstable against one.", "The hull is built from a list of measured and predicted phases of these elements, in the same method. Most of those were relaxed by a learned potential and then loosely by DFT, which in a few left the potential's cell as it was.", "The energies of the metals with a U, and of O₂, F₂ and Cl₂, each have a shift that is fitted to measured formation enthalpies.", "A label such as Rb1 counts that element's sites, in the structure's order.", "The formation energy is relative to bcc Rb, Cu's fitted energy, diamond Ge and O₂'s fitted energy.", "Our list of phases has no other structure of this formula, so none was compared.", "Its gap is called direct or indirect in the zone of the magnetic cell, which is twice as large as the crystal's primitive cell and folds its bands.", "In our tests on ten oxides and oxychlorides of divalent Cu, the gap in r²SCAN with a U missed measured ones by 0.4 eV on average, and was from 1.0 too narrow to 0.4 too wide.", "r²SCAN+U can choose the wrong magnetic order, or give one to a crystal that really has none."], "caution": "Some of these results are doubtful; see the notes after them.", "structure": {"cell": {"a": 6.35, "b": 7.26, "c": 7.279, "alpha": 114.88, "beta": 107.02, "gamma": 99.11}, "sites": [["Rb", "2i", 0.1888, 0.7772, 0.4207], ["Rb", "2i", 0.4452, 0.7252, 0.9536], ["Cu", "1a", 0, 0, 0], ["Ge", "2i", 0.271, 0.2697, 0.4236], ["O", "1h", 0.5, 0.5, 0.5], ["O", "2i", -0.0031, 0.7405, 0.7505], ["O", "2i", 0.2864, 0.2612, 0.6589], ["O", "2i", 0.3025, 0.0456, 0.2181]], "relaxed_in": "r²SCAN+U (U = 3 eV on Cu)", "before_relaxation": {"source": "a calculated one from the Open Quantum Materials Database", "space_group": "P-1", "cell": {"a": 6.34, "b": 7.248, "c": 7.279, "alpha": 114.79, "beta": 107.26, "gamma": 99.75}, "sites": [["Rb", "2i", 0.1873, 0.7701, 0.4117], ["Rb", "2i", 0.448, 0.7263, 0.9508], ["Cu", "1a", 0, 0, 0], ["Ge", "2i", 0.2678, 0.2671, 0.4268], ["O", "1h", 0.5, 0.5, 0.5], ["O", "2i", 0.0022, 0.7407, 0.7487], ["O", "2i", 0.2855, 0.2601, 0.665], ["O", "2i", 0.2996, 0.0404, 0.2204]]}}, "values": {"formation_energy_eV_per_atom": -1.787, "energy_above_hull_meV_per_atom": 17, "band_gap_eV": 2.28, "gap_is_direct": false, "least_direct_gap_eV": 2.3, "density_g_per_cm3": 4.0, "volume_Å3_per_atom": 19.67, "magnetic_order": "antiferromagnetic", "kind_of_order_is_decided_in_this_method": true, "net_moment_μB_per_formula_unit": 0.0, "dimensions_of_bonding": 3, "is_polar": false, "nearest_neighbours_Å": {"Ge–O": 1.71, "Cu–O": 1.97, "Rb–O": 2.79}, "neighbours": {"Rb1": "8 O at 2.84 to 3.58 Å and 3 Ge (1 at 3.40, 1 at 3.45 and 1 at 3.52 Å)", "Rb2": "6 O at 2.79 to 3.16 Å", "Cu": "4 O (2 at 1.97 and 2 at 1.98 Å) [CuO₄ square, angles 84 to 96°]", "Ge": "4 O at 1.71 to 1.79 Å [GeO₄ tetrahedron, angles 96 to 118°]", "O1": "2 Ge at 1.79 Å (180° apart) and 4 Rb (2 at 3.14 and 2 at 3.16 Å)", "O2": "1 Ge at 1.77 Å, 1 Cu at 1.98 Å (Ge–O–Cu 90°) and 3 Rb (1 at 2.84, 1 at 3.08 and 1 at 3.30 Å)", "O3": "1 Ge at 1.71 Å and 5 Rb (4 at 2.79 to 3.05 and 1 at 3.58 Å)", "O4": "1 Ge at 1.78 Å, 1 Cu at 1.97 Å (Ge–O–Cu 90°) and 4 Rb at 2.80 to 3.14 Å"}, "shortest_distances_of_other_pairs_Å": {"Cu–Ge": 2.65, "Ge–Ge": 3.57, "Rb–Cu": 3.61, "Rb–Rb": 3.67}, "lowest_mixture_of_other_formulas": [{"formula": "Rb2GeO3", "space_group": "Pnma", "share_of_atoms": 0.857, "formation_energy_eV_per_atom": -1.97, "structure_is_by_analogy": true}, {"formula": "CuO", "space_group": "C2/c", "share_of_atoms": 0.143, "formation_energy_eV_per_atom": -0.813, "structure_is_from": "the Materials Project"}], "energy_above_that_mixture_meV_per_atom": 17}, "notes_on_the_results": {"notes": ["The lowest orders that were compared lie within 1 meV per magnetic atom of each other, so in this method the crystal would order only below about 10 K, if at all, unless other pairs of spins couple more strongly.", "Through its 4 O, Cu shares edges with 2 Ge. Through its 4 O, Ge shares an edge with 1 Cu, and a corner with 1 Ge (Ge–O–Ge 180°). That count leaves out Rb.", "The Rb₂GeO₃ in the mixture lies 2 meV per atom below a measured form, which is in space group P2_1/c (COD 7222595).", "Occupations of the d shells' natural orbitals, out of 1 for each spin, with U = 3 eV on Cu: Cu, majority 1.00 × 3, 0.99, 0.98 and minority 1.00 × 3, 0.97, 0.40.", "The electrons with a U may settle in several states, and this is the lowest that a search found in this cell."]}, "run_times": {"relaxation_and_ground_state": ["The learned potential PET-MAD, first guess at the structure, which DFT may not use (14 atoms): 12 s on 4 vCPUs (AMD EPYC).", "r²SCAN+U single point, 3 runs (14 atoms): from 19 s (45 k-points, light settings) to 30 s (36 k-points, spin-polarised) on 4 vCPUs (Intel Xeon), summing to 74 s.", "r²SCAN+U single point, 18 runs (spin-polarised): from 9 s (14 atoms, 48 k-points, light settings) to 74 s (28 atoms, 90 k-points) on 16 vCPUs (Intel Xeon), summing to 6.5 min.", "r²SCAN+U search for the lowest filling of the orbitals, 2 runs (spin-polarised, light settings): 17 s (14 atoms, 12 k-points) and 42 s (28 atoms, 6 k-points) on 4 vCPUs (Intel Xeon).", "r²SCAN+U relaxation (14 atoms, 36 k-points, spin-polarised, 6 steps): 21 s on 16 vCPUs (Intel Xeon).", "r²SCAN+U single point with band energies, 2 runs (28 atoms, 90 k-points, spin-polarised): 2.1 min (bands at 67 k-points) and 2.2 min (bands at 104 k-points) on 16 vCPUs (Intel Xeon).", "Together these used 3.2 vCPU-hours."]}}